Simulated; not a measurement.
{"formula": "Zn2NBr", "space_group": "Pna2_1", "property": "Bader charges", "method": {"name": "r²SCAN, with Bader's analysis of the density", "program": "our DFT code", "known_error": "In our tests on over 100 crystals, our DFT code's and VASP's mean charges of an element differed by 0.01 e in the median, and by about 0.3 e at most, in perchlorates, where our DFT code's match a calculation with all the electrons."}, "notes": ["A Bader charge is not an oxidation state: in a salt it's usually smaller, and in an alloy it also counts how the atoms share the space.", "Our own script averages the atoms' charges, and gives any maximum of the density on a bond between two like atoms of a non-metal or metalloid to those atoms.", "The remaining notes are on the crystal's structure and ground state.", "The gap in r²SCAN is typically 20 to 30% too narrow, by our tests."], "structure": {"cell": {"a": 6.207, "b": 7.639, "c": 6.087}, "sites": [["Zn", "4a", 0.0076, 0.0118, 0], ["Zn", "4a", 0.1252, 0.6789, 0.2236], ["N", "4a", 0.0726, 0.1275, 0.7384], ["Br", "4a", 0.0845, 0.6156, 0.7423]], "relaxed_in": "r²SCAN", "starting_structure": "a calculated one from the Materials Project"}, "values": {"mean_charges_e": {"Zn": 1.07, "N": -1.47, "Br": -0.67}, "mean_basin_volumes_Å3": {"Zn": 13.3, "N": 14.1, "Br": 31.4}}, "ground_state": {"method": "r²SCAN", "program": "our DFT code", "energy_above_hull_meV_per_atom": 0, "magnetic_order": "none"}, "run_times": {"this_property": ["Our DFT code, r²SCAN single point with Bader charges (16 atoms, 150 k-points): 47 s on 4 vCPUs (AMD EPYC)."]}}